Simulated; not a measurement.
{"formula": "Ca8NiAg2", "space_group": "C2/m", "property": "relaxed structure and formation energy", "method": {"name": "r²SCAN", "program": "dft", "known_error": "On alloys and other crystals with few anions or none in our tests, it missed measured formation enthalpies by 0.05 eV per atom and volumes by 1.5% on average. Its competing phases and elements may have used any of our builds. Put on one zero, their energies agreed within 0.13 meV per atom in nine of ten, but about one magnetic run in fifty ended in another state."}, "notes": ["A learned potential took the relaxation's first steps, and DFT finished it. No distortion of lower symmetry was looked for, except any that an order of spins or orbitals brings, so the crystal may be unstable against one.", "The hull is built from a list of measured and predicted phases of these elements, in the same method. Most of those were relaxed by a learned potential and then loosely by DFT, which in a few left the potential's cell as it was.", "In our tests the cohesive energies of 22 transition metals missed by 0.4 eV per atom on average, and a compound carries its elements' errors in proportion.", "The states at the Fermi level are averaged over about 0.1 eV.", "A label such as Ca1 counts that element's sites, in the structure's order.", "The formation energy is relative to fcc Ca, ferromagnetic fcc Ni and fcc Ag.", "Our list of phases has no other structure of this formula, so none was compared."], "structure": {"cell": {"a": 22.569, "b": 4.177, "c": 7.844, "beta": 92.38}, "sites": [["Ca", "4i", 0.104, 0, 0.5224], ["Ca", "4i", 0.1225, 0, 0.0169], ["Ca", "4i", 0.2651, 0, 0.2912], ["Ca", "4i", 0.4939, 0, 0.7705], ["Ni", "2a", 0, 0, 0], ["Ag", "4i", 0.3367, 0, 0.695]], "relaxed_in": "r²SCAN", "before_relaxation": {"source": "a calculated one from the Alexandria database", "space_group": "C2/m", "cell": {"a": 22.712, "b": 4.161, "c": 7.857, "beta": 92.08}, "sites": [["Ca", "4i", 0.104, 0, 0.5247], ["Ca", "4i", 0.1223, 0, 0.0132], ["Ca", "4i", 0.2663, 0, 0.2908], ["Ca", "4i", 0.4933, 0, 0.7678], ["Ni", "2a", 0, 0, 0], ["Ag", "4i", 0.3361, 0, 0.6979]]}}, "values": {"formation_energy_eV_per_atom": -0.092, "energy_above_hull_meV_per_atom": 61, "cohesive_energy_eV_per_atom": 2.55, "band_gap_eV": 0.0, "states_at_fermi_level_per_eV_per_atom": 0.73, "unenhanced_sommerfeld_coefficient_mJ_per_K2_per_mol_of_atoms": 1.72, "density_g_per_cm3": 2.67, "volume_Å3_per_atom": 33.58, "magnetic_order": "none", "dimensions_of_bonding": 3, "is_polar": false, "nearest_neighbours_Å": {"Ca–Ni": 2.76, "Ca–Ag": 3.04}, "neighbours": {"Ca1": "2 Ag at 3.04 Å (87° apart) and 7 Ca at 3.75 to 3.88 Å", "Ca2": "1 Ni at 2.76 Å, 2 Ag at 3.18 Å and 4 Ca (3 at 3.80 and 1 at 3.88 Å)", "Ca3": "3 Ag (2 at 3.11 and 1 at 3.50 Å, the nearest two 84° apart) and 5 Ca (1 at 3.80, 2 at 3.86 and 2 at 3.97 Å)", "Ca4": "2 Ni at 2.76 Å (99° apart), 1 Ag at 3.57 Å and 7 Ca at 3.60 to 3.84 Å", "Ni": "6 Ca at 2.76 Å [octahedron, angles 81 to 99°]", "Ag": "8 Ca at 3.04 to 3.57 Å"}, "lowest_mixture_of_other_formulas": [{"formula": "Ca3Ag", "space_group": "Pnma", "share_of_atoms": 0.727, "formation_energy_eV_per_atom": -0.178, "structure_is_by_analogy": true}, {"formula": "Ca3Ni2", "space_group": "C2/m", "share_of_atoms": 0.227, "formation_energy_eV_per_atom": -0.102, "structure_is_from": "our own calculations"}, {"formula": "Ca", "share_of_atoms": 0.045}], "energy_above_that_mixture_meV_per_atom": 61}, "notes_on_the_results": {"notes": ["No moments survive from a start with parallel spins."]}, "run_times": {"relaxation_and_ground_state": ["The learned potential PET-OMat, first guess at the structure, which DFT may not use (11 atoms): 10 s on 4 vCPUs (AMD EPYC).", "r²SCAN single point, 2 runs (11 atoms): 21 s (135 k-points, light settings) and 51 s (36 k-points, spin-polarised) on 4 vCPUs (AMD EPYC).", "r²SCAN single point, 2 runs (11 atoms): 17 s (288 k-points) and 21 s (135 k-points, spin-polarised, light settings) on 16 vCPUs (AMD EPYC).", "r²SCAN relaxation (11 atoms, 135 k-points, 4 steps): 15 s on 16 vCPUs (AMD EPYC).", "r²SCAN single point with band energies (11 atoms, 120 k-points, bands at 225 k-points): 18 s on 16 vCPUs (AMD EPYC).", "Together these used 24 vCPU-minutes."]}}